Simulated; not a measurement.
{"material": "amorphous ZrSiO₄", "defect": "interstitial Li", "method": "These results are calculated by density functional theory, in the hybrid HSE06 unless a key names another functional. The film is modelled by 6 periodic cells, with no surface, which were chosen from 8 for a low energy, a wide gap and few dangling bonds. First the learned potential PET-MAD-S 1.6 quenched them from the melt at about 70 K/ps, with springs to keep hot anions from pairing. r²SCAN then aged each by keeping whichever of over 100 local disturbances lowered it, and r²SCAN+rVV10 relaxed it to zero stress. Plain r²SCAN then relaxed its atoms once more. Each site is a random hollow of a cell. The film only relaxes about the defect, and isn't melted or annealed with it, so an impurity that was there during growth may be bonded otherwise. The search can move the defect by a bond or more, and to another place at each charge. Our plane-wave PAW DFT code relaxed each charge at fixed volume and spin, first in r²SCAN (500 eV) from distorted starts and from the neighbouring charges' structures, and then in HSE06 (450 eV) from the best of those, at Γ. Spin–orbit coupling and zero-point motion are left out. Charged cells have Kumagai and Oba's correction, and vertical levels that of Gake et al., both in our own code, with the film's dielectric constants from perturbation theory in r²SCAN, at Γ in one to three of its cells.", "known_error": "In our tests, mostly on vacancies, H and main-group guests in oxides and nitrides, a site's thermodynamic level in HSE06 moved by 0.05 eV in VASP at the same structures (root mean square), by 0.2 in a cell four times as large, and by 0.2 with 60% more starts, which moved a mean of six sites by 0.1. Most hardly moved, and a few by 1 eV or more. Those starts moved HSE06's vertical levels by 0.4 eV, and formation energies in both HSE06 and r²SCAN by 0.2, apart from two sites in Si₃N₄. Where we compared them, HSE06's gaps of such cells lay from about 1.5 eV under measured ones (SiO₂ and AlN) to about 1 over (Nb₂O₅), so whether a level near an edge is in a real film's gap isn't settled.", "check_against_measurements": "In HSE06, eleven vertical levels in amorphous oxides were 0.9 eV from measured absorption, photoemission and detrapping energies (root mean square), which misses our bar of 0.6, though an absorption also has the attraction that these leave out. The error in a change was 1.2 eV, against 2.1 for predicting none. HSE06's thermodynamic levels in two silicate glasses failed against redox potentials in melts: under 80% of pairs were in order, and changes were worse than predicting none. A melt compensates each charge and these cells don't, and the errors follow the defect's charge, by about 1 eV for each unit.", "definitions": "A level is the Fermi level at which two relaxed charges are equal in energy, whatever barrier lies between them. A vertical level keeps the atoms of its first charge, and has no attraction between electron and hole. Each method's edges are its own highest filled and lowest empty levels of the same cell with nothing added. They can be tail states, and they and the film's own traps can lie on the miscoordinated atoms that a fast quench leaves. U is the level at which a charge gains an electron less that at which it loses one. It is given only at sites where every carrier is on or beside the defect, and the spin on the Li changes in both steps with no bond between anions made or broken, so its mean needn't be the difference of the mean levels. A carrier counts as spread if under about half of it lies in a sphere of 15 atoms' volume. So small a cell can't hold a shallow, hydrogen-like state. A state with no unpaired electron is spin-restricted. Each method has its own state of each charge, which is the lowest that it found, except that one with a spread carrier has to be 0.7 eV lower to count, and one with a carrier trapped elsewhere 0.5 eV. Charges that weren't tried can be lower, as the film itself can trap further carriers. A bond is any contact within 0.45 Å of the covalent radii's sum that no third atom bridges at over 80°. Formation energies have the Fermi level at the method's own valence edge, and exchange atoms with bcc Li. They leave out what the glass itself gained, where undoing the defect shows a gain. If the Li held all the change, its formal valence would be the charge. An atom's spin or share is that in its Voronoi cell.", "charges_tried": ["+1", "0"], "site": "6 of 6", "place_angstrom": [9.65, 0.83, 1.03], "the_host_cells_atoms_by_number_of_bonds_in_r2scan": {"O": {"2": 35, "3": 34, "4": 3}, "Si": {"4": 18}, "Zr": {"5": 2, "6": 10, "7": 6}}, "structure_before_relaxing_made_from_the_r2scan_host": {"lattice_angstrom": [[11.493, 0.127, -0.229], [0.129, 11.53, 0.532], [-0.223, 0.533, 11.874]], "positions_angstrom": {"O1": [0.69, 11.19, 5.48], "O2": [3.76, 3.92, 1.26], "O3": [10.2, 10.14, 3.83], "O4": [6.95, 8.45, 7.84], "O5": [6.27, 6.02, 8.61], "O6": [3.19, 11.39, 8.85], "O7": [3.93, 5.15, 7.48], "O8": [8.71, 8.94, 1.39], "O9": [8.44, 11.08, 5.5], "O10": [2.68, 10.1, 6.4], "O11": [10.08, 3.16, 7.82], "O12": [5.23, 7.72, 4.8], "O13": [10.98, 7.57, 9.25], "O14": [10.46, 5.07, 10.06], "O15": [11.54, 8.64, 5.4], "O16": [4.95, 1.86, 7.53], "O17": [3.82, 9.1, 10.24], "O18": [7.54, 11.36, 7.92], "O19": [10.24, 3.72, 0.63], "O20": [3.02, 7.05, 5.9], "O21": [3.48, 1.28, 5.2], "O22": [6.88, 4.84, 4.14], "O23": [6.75, 7.47, 2.42], "O24": [1.28, 9.05, 11.17], "O25": [6.57, 9.98, 9.75], "O26": [8.97, 4.36, 5.8], "O27": [11.13, 8.78, 13.45], "O28": [5.29, 3.03, 3.14], "O29": [2.55, 6.64, 0.9], "O30": [4.29, 5.33, 4.16], "O31": [8.18, 4.93, 10.75], "O32": [4.55, 6.66, 10.72], "O33": [1.39, 9.73, 3.57], "O34": [9.21, 3.63, 3.26], "O35": [4.28, 10.37, 4.34], "O36": [6.21, 10.03, 1.52], "O37": [0.1, 1.9, 9.8], "O38": [2.37, 0.59, 2.05], "O39": [9.17, 9.41, 8.63], "O40": [11.55, 9.71, 7.76], "O41": [2.96, 7.49, 3.36], "O42": [4.43, 7.83, 7.79], "O43": [8.82, 8.46, 5.57], "O44": [0.95, 11.07, 9.72], "O45": [5.23, 10.45, 7.42], "O46": [7.61, 9.39, 3.67], "O47": [5.19, 3.4, 5.66], "O48": [7.07, 6.38, 6.16], "O49": [8.57, 1.82, 6.14], "O50": [11.35, 6.31, 6.96], "O51": [7.18, 7.32, 10.57], "O52": [2.22, 6.84, 8.62], "O53": [2.78, 11.99, 0.08], "O54": [0.15, 0.36, 0.32], "O55": [9.56, 6.41, 0.81], "O56": [5.38, 3.83, 9.91], "O57": [4.55, 0.02, 10.54], "O58": [10.07, 11.45, 10.59], "O59": [1.4, 2.62, 0.62], "O60": [7.43, 3.57, 7.74], "O61": [6.29, 3.94, 0.83], "O62": [5.07, 1.53, 1.05], "O63": [3.18, 9.65, 1.08], "O64": [9.4, 2.46, 10.74], "O65": [1.08, 3.78, 8.33], "O66": [8.83, 6.71, 8.18], "O67": [0.55, 1.43, 7.18], "O68": [9.76, 8.74, 11.14], "O69": [8.99, 6.11, 3.79], "O70": [1.56, 5.66, 10.85], "O71": [0.67, 4.98, 2.42], "O72": [6.17, 1.0, 5.34], "Si73": [4.84, 1.78, 5.86], "Si74": [0.12, 2.5, 8.3], "Si75": [5.39, 4.18, 4.24], "Si76": [7.24, 8.97, 2.07], "Si77": [8.52, 4.61, 4.3], "Si78": [9.54, 4.05, 10.99], "Si79": [10.55, 1.3, 10.58], "Si80": [7.65, 9.83, 8.53], "Si81": [5.1, 3.08, 1.51], "Si82": [3.36, 6.64, 7.47], "Si83": [7.32, 6.81, 7.65], "Si84": [8.76, 3.23, 6.93], "Si85": [0.22, 9.81, 4.7], "Si86": [9.93, 8.02, 0.87], "Si87": [7.61, 0.58, 5.95], "Si88": [3.86, 6.85, 4.49], "Si89": [8.87, 9.81, 4.64], "Si90": [1.6, 1.04, 0.66], "Zr91": [2.65, 11.39, 4.5], "Zr92": [10.99, 9.79, 9.79], "Zr93": [1.9, 8.35, 1.93], "Zr94": [1.38, 11.11, 7.67], "Zr95": [9.2, 6.89, 10.25], "Zr96": [5.49, 4.02, 8.0], "Zr97": [1.93, 4.5, 0.93], "Zr98": [0.52, 5.55, 8.96], "Zr99": [2.58, 10.75, 10.82], "Zr100": [4.62, 11.22, 1.19], "Zr101": [10.51, 8.03, 7.04], "Zr102": [10.24, 4.96, 2.11], "Zr103": [5.49, 8.12, 9.6], "Zr104": [6.39, 4.79, -0.94], "Zr105": [2.58, 7.43, 10.82], "Zr106": [4.42, 9.31, 6.1], "Zr107": [7.33, 7.28, 4.37], "Zr108": [5.13, 11.56, 9.09], "Li109": [9.65, 0.83, 1.03]}}, "gap_in_hse06_ev": 5.68, "gap_in_r2scan_ev": 4.44, "levels": [{"charges": "+1/0", "above_valence_edge_in_hse06_ev": 4.8, "below_conduction_edge_in_hse06_ev": 0.87, "above_valence_edge_in_r2scan_ev": 3.92, "notes_on_hse06": ["Here a carrier lies mainly on the film's atoms beyond the defect's first neighbours at charge 0, in a trap that the film has anyway or that the defect made."]}], "states_in_hse06": [{"charge": "+1", "unpaired_electrons": 0, "lowest_of_the_charges_tried_at_fermi_levels": "below 4.80 eV", "formation_energy_in_r2scan_ev": -4.88, "correction_included_in_hse06_ev": 0.24, "bonds_of_the_added_Li": "O at 1.88, O at 1.97, O at 2.00 Å", "unpaired_electrons_tried_in_either_method": [0], "starts": {"HSE06": 2, "r²SCAN": 10}, "largest_force_ev_per_angstrom": 0.047, "relaxed_positions_of_atoms_that_moved_over_0.15_angstrom": {"O2": [3.94, 3.96, 1.03], "O14": [10.49, 5.12, 10.21], "O19": [9.85, 3.67, 0.72], "O34": [8.99, 3.63, 3.12], "O61": [6.52, 3.72, 0.79], "O71": [0.64, 4.92, 2.28], "Li109": [8.21, 2.96, 1.54]}}, {"charge": "0", "unpaired_electrons": 1, "carriers": "some trapped elsewhere in the film", "lowest_of_the_charges_tried_at_fermi_levels": "above 4.80 eV", "formation_energy_in_r2scan_ev": -0.96, "bonds_of_the_added_Li": "O at 1.85, O at 1.96, O at 1.99 Å", "atoms_with_most_spin": [{"atom": "Zr107", "spin": 0.51, "from_the_added_atom_angstrom": 5.4, "bonds": "O at 2.02, O at 2.06, O at 2.15, O at 2.27, O at 2.39, O at 2.47, O at 2.53 Å"}, {"atom": "Zr106", "spin": 0.16, "from_the_added_atom_angstrom": 7.6, "bonds": "O at 1.95, O at 1.96, O at 2.04, O at 2.16, O at 2.26 Å"}], "other_minima": [{"uncorrected_energy_over_this_in_hse06_ev": 0.14, "unpaired_electrons": 1}], "unpaired_electrons_tried_in_either_method": [1], "starts": {"HSE06": 3, "r²SCAN": 23}, "largest_force_ev_per_angstrom": 0.034, "relaxed_positions_of_atoms_that_moved_over_0.15_angstrom": {"O2": [3.88, 3.97, 1.09], "O9": [8.54, 11.17, 5.43], "O12": [4.96, 7.56, 4.84], "O14": [10.47, 5.12, 10.24], "O19": [9.8, 3.68, 0.75], "O20": [2.79, 6.8, 5.96], "O22": [6.72, 4.97, 4.13], "O30": [4.07, 5.19, 4.14], "O34": [8.88, 3.69, 3.13], "O41": [2.71, 7.33, 3.42], "O61": [6.46, 3.75, 0.8], "O71": [0.58, 4.92, 2.3], "Si77": [8.36, 4.72, 4.25], "Si88": [3.6, 6.69, 4.55], "Zr107": [7.07, 7.46, 4.48], "Li109": [8.14, 3.02, 1.57]}}]}